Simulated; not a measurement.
{"material": "amorphous Hf₆₁Al₃₉ oxide", "family": "amorphous high-κ oxides", "design": {"base": "Hf", "second": "Al", "second_percent": 39, "third": null, "third_percent": 0, "fourth": null, "fourth_percent": 0, "nitrogen": 0}, "nominal_atomic_percent": {"Al": 13.9, "Hf": 21.75, "O": 64.35}, "method": "One cell of this glass, which learned potentials quenched from the melt and DFT then relaxed. One cell's values scatter about the glass's. Springs kept the hot anions from pairing. So fast a quench leaves more disorder than a real glass has, and the composition may really crystallise or unmix. VASP then calculated the cells in r²SCAN+rVV10 at one k-point, without spin. A cell counts as relaxed if no force is over 0.15 eV/Å. A learned potential proposes how the ions follow a strain or a field, and directions in which it slides are pinned. That can leave one cell's modulus a fifth too high. The moduli are Voigt's averages, an upper bound. Neighbours are counted within 1.32 times the cation's usual distance to its three nearest anions, and their means are over the cations. The mean bond length averages each kind of bond's median. The formation energy is from the elements' crystals and molecules, whose runs had their own cutoff and k-meshes, with no correction. The electrons' responses are plain r²SCAN's. The spectrum is of independent electrons on a finer mesh, with the empty bands raised by HSE06's shift. Tauc's line is fitted where α is 30,000 to 200,000 per cm, and no gap is given where it ends well below the cells' lowest transitions. The index is at 633 nm, from ε∞ in a finite field, with that spectrum's dispersion.", "check_against_measurements": {"summary": "Against measurements on dense films and bulk glasses of oxides and oxynitrides, this method's mean error, and its root-mean-square error in a change, were: density 1% low and 5% (45 cases); Young's modulus 18% low and 21% (29 cases); index 1% high and 3% (34 cases); dielectric constant κ 3% low and 37% (76 cases); Tauc gap 13% low and 23% (31 cases, and 1 with no value). Over amorphous materials of all sorts, they were 1% high and 2% for 50 bond lengths, and 1% high and 13% for 53 coordination numbers. No formation energy or thermal conductivity was compared.", "properties": {"density": {"bar": "met", "least_change_taken_as_resolved": "12%"}, "Young's modulus": {"bar": "missed, with an error in a change of 21% (23% among films), against a bar of 11% and 64% for predicting no change", "least_change_taken_as_resolved": "26%"}, "refractive index": {"bar": "missed, with an error in a change of 4.1% among films, against a bar of 3.5% and 19% for predicting no change", "least_change_taken_as_resolved": "7%"}, "dielectric constant κ": {"bar": "missed, with an error in a change of 37% (45% among films), against a bar of 15% and 90% for predicting no change", "least_change_taken_as_resolved": "57%"}, "Tauc gap": {"bar": "missed, with an error in a change of 23%, against a bar of 9% and 39% for predicting no change", "least_change_taken_as_resolved": "26%"}, "mean bond length": {"bar": "missed, with an error in a change of 2.7% among films, against a bar of 2% and 22% for predicting no change", "least_change_taken_as_resolved": "4%"}, "mean coordination number": {"bar": "missed, with an error in a change of 13% (15% among films), against a bar of 10% and 69% for predicting no change", "least_change_taken_as_resolved": "17%"}}}, "atoms_in_the_cell": {"Al": 14, "Hf": 22, "O": 65}, "density_g_per_cm3": 7.491, "youngs_modulus_gpa": 149.491, "mean_coordination": 5.639, "mean_bond_length_angstrom": 2.005, "formation_energy_ev_per_atom": -3.553, "static_dielectric_constant": 16.452, "refractive_index": 1.965, "tauc_gap_ev": 5.682, "bulk_modulus_gpa": 154.629, "shear_modulus_gpa": 55.827, "electronic_dielectric_constant": 3.765, "hse06_gap_between_levels_at_gamma_ev": 5.188, "failures": [], "structure_from_the_learned_potential": {"cubic_cell_side_angstrom": 10.605, "positions_angstrom": {"Al": [[2.922, 4.874, 9.489], [8.159, 2.181, 5.016], [5.473, 2.408, 3.258], [3.941, 10.309, 1.707], [7.849, 4.844, 6.757], [10.535, 3.355, 3.587], [10.419, 6.302, 2.007], [4.932, 0.586, 6.912], [2.785, 1.353, 4.718], [1.122, 1.438, 2.011], [5.887, 10.502, 4.495], [9.333, 10.044, 3.899], [2.975, 0.174, 9.317], [9.068, 6.16, 9.35]], "Hf": [[0.285, 0.776, 6.498], [8.459, 2.757, 1.215], [7.577, 7.032, 1.238], [1.596, 9.139, 3.565], [6.053, 7.969, 6.225], [2.521, 4.145, 2.167], [8.543, 2.67, 8.505], [5.136, 2.44, 0.091], [1.056, 2.237, 9.662], [1.197, 3.826, 6.648], [8.184, 9.707, 7.889], [5.199, 9.04, 9.793], [4.818, 3.787, 5.876], [5.465, 5.942, 8.986], [10.096, 9.77, 0.661], [0.687, 8.723, 8.52], [6.985, 10.377, 1.59], [7.616, 5.117, 3.515], [2.616, 7.469, 0.814], [4.48, 7.222, 3.554], [9.833, 7.302, 5.997], [2.759, 6.647, 6.372]], "O": [[6.955, 9.818, 9.364], [1.009, 7.608, 2.223], [8.461, 5.797, 5.425], [10.206, 8.546, 4.468], [7.62, 10.084, 3.516], [3.247, 1.821, 9.81], [4.187, 0.27, 5.347], [3.484, 8.638, 2.38], [4.591, 4.301, 9.907], [8.53, 8.772, 1.395], [2.621, 7.789, 4.689], [1.7, 3.961, 8.691], [4.399, 7.139, 10.351], [3.577, 5.816, 8.139], [0.006, 2.431, 7.798], [0.854, 0.658, 0.378], [7.977, 8.002, 6.641], [5.209, 0.268, 2.855], [5.575, 8.719, 4.445], [2.28, 8.104, 7.595], [6.367, 10.08, 6.498], [6.259, 6.546, 2.791], [3.366, 5.972, 2.482], [1.016, 8.389, 10.455], [2.017, 2.015, 6.255], [4.058, 2.613, 4.392], [0.798, 5.991, 6.193], [6.084, 8.604, 1.039], [9.987, 7.141, 8.178], [6.19, 5.2, 7.189], [9.617, 6.33, 0.394], [1.669, 2.581, 3.451], [10.23, 9.402, 6.86], [2.176, 5.548, 0.32], [5.196, 0.375, 0.409], [10.444, 3.367, 5.337], [7.889, 3.129, 6.503], [5.997, 4.127, 4.221], [2.504, 0.333, 2.567], [9.388, 0.845, 5.018], [8.901, 6.583, 2.86], [5.05, 2.321, 7.138], [5.422, 7.835, 8.086], [8.715, 0.92, 7.569], [6.626, 2.07, 1.821], [1.47, 0.008, 4.982], [0.539, 4.852, 2.751], [7.73, 4.676, 1.519], [4.326, 3.078, 1.849], [8.777, 4.773, 8.264], [8.578, 3.332, 3.676], [10.136, 2.269, 2.221], [2.956, 4.563, 5.922], [4.726, 6.525, 5.491], [7.044, 2.689, 9.869], [9.728, 2.891, 10.156], [3.275, 9.559, 0.034], [4.322, 10.335, 8.326], [9.563, 9.578, 9.367], [8.603, 0.664, 0.801], [1.41, 0.21, 8.44], [10.604, 10.295, 2.659], [6.549, 1.598, 4.594], [1.659, 2.969, 0.866], [7.317, 6.546, 9.8]]}}, "structure_relaxed_by_dft": {"cubic_cell_side_angstrom": 10.581, "positions_angstrom": {"Al": [[2.919, 4.862, 9.465], [8.146, 2.173, 5.009], [5.455, 2.389, 3.255], [3.938, 10.283, 1.701], [7.842, 4.836, 6.739], [10.508, 3.334, 3.584], [10.393, 6.293, 2.011], [4.911, 0.587, 6.897], [2.775, 1.362, 4.727], [1.126, 1.432, 2.003], [5.881, 10.475, 4.481], [9.309, 10.015, 3.88], [2.967, 0.177, 9.305], [9.05, 6.152, 9.333]], "Hf": [[0.273, 0.788, 6.477], [8.447, 2.751, 1.206], [7.55, 7.016, 1.24], [1.603, 9.128, 3.559], [6.036, 7.95, 6.211], [2.509, 4.138, 2.173], [8.519, 2.664, 8.484], [5.122, 2.437, 0.1], [1.048, 2.234, 9.643], [1.176, 3.828, 6.645], [8.173, 9.677, 7.875], [5.192, 9.012, 9.767], [4.811, 3.803, 5.866], [5.458, 5.915, 8.967], [10.083, 9.74, 0.659], [0.695, 8.711, 8.489], [6.969, 10.358, 1.573], [7.602, 5.1, 3.501], [2.614, 7.453, 0.81], [4.478, 7.208, 3.538], [9.804, 7.293, 5.973], [2.749, 6.626, 6.345]], "O": [[6.965, 9.773, 9.378], [0.999, 7.604, 2.219], [8.446, 5.78, 5.401], [10.194, 8.528, 4.445], [7.594, 10.049, 3.506], [3.248, 1.823, 9.795], [4.171, 0.259, 5.335], [3.479, 8.62, 2.372], [4.58, 4.293, 9.901], [8.505, 8.761, 1.384], [2.623, 7.774, 4.674], [1.695, 3.953, 8.672], [4.388, 7.111, 10.324], [3.582, 5.786, 8.105], [10.574, 2.425, 7.791], [0.871, 0.649, 0.372], [7.958, 7.976, 6.62], [5.196, 0.288, 2.847], [5.56, 8.698, 4.426], [2.296, 8.084, 7.577], [6.345, 10.05, 6.49], [6.244, 6.515, 2.785], [3.35, 5.964, 2.472], [1.015, 8.37, 10.423], [2.014, 2.019, 6.261], [4.045, 2.615, 4.392], [0.784, 5.972, 6.194], [6.045, 8.577, 1.06], [9.952, 7.141, 8.161], [6.184, 5.196, 7.166], [9.603, 6.327, 0.397], [1.663, 2.566, 3.457], [10.197, 9.371, 6.831], [2.17, 5.531, 0.322], [5.192, 0.369, 0.404], [10.401, 3.3, 5.335], [7.867, 3.126, 6.485], [5.987, 4.115, 4.211], [2.502, 0.332, 2.558], [9.354, 0.828, 4.999], [8.877, 6.583, 2.862], [5.036, 2.323, 7.121], [5.41, 7.809, 8.068], [8.675, 0.918, 7.535], [6.608, 2.077, 1.816], [1.461, 0.017, 4.978], [0.531, 4.844, 2.764], [7.72, 4.681, 1.5], [4.304, 3.062, 1.855], [8.765, 4.766, 8.248], [8.557, 3.314, 3.654], [10.123, 2.268, 2.205], [2.931, 4.551, 5.893], [4.719, 6.492, 5.472], [7.023, 2.68, 9.847], [9.705, 2.887, 10.134], [3.27, 9.533, 0.037], [4.317, 10.315, 8.314], [9.566, 9.601, 9.336], [8.59, 0.67, 0.798], [1.41, 0.206, 8.415], [0.001, 10.291, 2.65], [6.538, 1.592, 4.584], [1.659, 2.962, 0.867], [7.301, 6.536, 9.773]]}}, "run_times": ["melt and quench on the learned potential PET-MAD-S 1.6 (with VASP's single points, to correct its pressure), 6 runs (101 atoms): 4,702 to 8,519 s each on 4 vCPUs (AMD EPYC).", "r²SCAN+rVV10 relaxation in VASP, 6 runs (101 atoms): 289 to 581 s each on 16 vCPUs (AMD EPYC).", "r²SCAN response to a field in VASP, 4 runs (101 atoms): 656 to 2,003 s each on 16 vCPUs (AMD EPYC, Intel Xeon).", "r²SCAN+rVV10 force constants in VASP, 4 runs (101 atoms): 492 to 885 s each on 16 vCPUs (AMD EPYC).", "r²SCAN+rVV10 elastic constants in VASP, 6 runs (101 atoms): 798 to 1,071 s each on 16 vCPUs (AMD EPYC, Intel Xeon).", "HSE06 levels in VASP, 4 runs (101 atoms): 129 to 172 s each on 16 vCPUs (AMD EPYC, Intel Xeon).", "r²SCAN optical spectrum in VASP, 4 runs (101 atoms): 443 to 712 s each on 16 vCPUs (AMD EPYC, Intel Xeon)."]}